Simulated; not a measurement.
{"formula": "Ac2BiH3", "space_group": "C2/m", "property": "effective masses", "method": {"name": "r²SCAN without spin–orbit coupling or phonons, as the bare bands' conductivity masses, averaged over each edge's carriers at 300 K", "program": "The DFT code and BoltzTraP2 26.3.1", "known_error": "Without spin–orbit coupling, masses in compounds of Tl, Pb, Bi, Po or At can be far off, and in our tests on two lead chalcogenides were about four times the measured ones or more."}, "notes": ["A carrier's mass is the harmonic mean over directions.", "The distance to the next band is the least at one k-point, among the states within 0.1 eV of the edge.", "Spin–orbit coupling on its heavy atoms can change the masses markedly.", "Coordinates of k are in the reciprocal axes of the conventional cell.", "The remaining notes are on the crystal's structure and ground state.", "Without spin–orbit coupling, the gap in r²SCAN of a compound of Pb, Bi or Po can be far wider than the real one, as it is in PbTe and Bi₂Te₃.", "With spin–orbit coupling a gap in r²SCAN is usually too narrow, so it needn't be nearer the real one than the gap without."], "structure": {"cell": {"a": 16.683, "b": 4.363, "c": 7.901, "beta": 114.81}, "sites": [["Ac", "4i", 0.0276, 0, 0.2652], ["Ac", "4i", 0.2961, 0, 0.3107], ["Bi", "4i", 0.3681, 0, 0.9513], ["H", "4i", 0.0946, 0, 0.6202], ["H", "4i", 0.193, 0, 0.4776], ["H", "4i", 0.4371, 0, 0.5819]], "relaxed_in": "r²SCAN", "starting_structure": "a calculated one from the Alexandria database"}, "values": {"electron_mass_mₑ": 0.48, "electron_masses_by_direction_mₑ": {"at 11° from c": 0.32, "at 11° from the normal to the bc plane": 0.63, "along b": 0.64}, "electron_density_of_states_mass_mₑ": 0.78, "effective_density_of_conduction_states_at_300_K_per_cm3": 1.7e+19, "conduction_bottom_at": "near k = (1, 0.25, 0)", "distance_to_the_next_conduction_band_eV": 0.83, "hole_mass_mₑ": 0.75, "hole_masses_by_direction_mₑ": {"at 8° from a": 0.57, "along b": 0.82, "at 8° from the normal to the ab plane": 0.98}, "hole_density_of_states_mass_mₑ": 1.2, "effective_density_of_valence_states_at_300_K_per_cm3": 3.3e+19, "valence_top_at": "near k = (0, 0.08, 0)", "distance_to_the_next_valence_band_eV": 0.02}, "ground_state": {"method": "r²SCAN", "program": "dft", "energy_above_hull_meV_per_atom": 21, "magnetic_order": "none"}, "run_times": {"this_property": ["r²SCAN single point with band energies, 6 runs (12 atoms, 48 k-points): from 13 s (bands at 60 k-points) to 38 s (bands at 320 k-points) on 16 vCPUs (Intel Xeon), summing to 2.6 min.", "r²SCAN single point with band energies (12 atoms, 48 k-points, bands at 2 k-points): 18 s on 4 vCPUs (Intel Xeon).", "BoltzTraP2, band interpolation and Boltzmann transport (12 atoms, 4 bands, 746 irreducible k-points): 41 s on 4 vCPUs (AMD EPYC).", "Together these used 46 vCPU-minutes."]}}